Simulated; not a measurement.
{"formula": "Zr5MoRu4", "space_group": "P4/mmm", "property": "optical response and colour of a metal", "method": {"name": "r²SCAN", "program": "dft", "known_error": "In our tests on 21 metals, its reflectance near 633 nm missed the measured one by 4 percentage points in the median, but by 19 to 28 in copper, TiN and AuAl₂, and in an earlier test by 38 in VN."}, "notes": ["The spectrum is that of independent particles, without local fields or spin–orbit coupling. The free electrons' damping isn't calculated, but taken as 0.1 eV. The transitions between bands are smeared by 0.1 eV, and their lifetimes, which would smooth peaks and dips, are left out.", "A reflectance is a flat surface's at normal incidence, and the colour is that of its mirror reflection in daylight. They and ε are means over polarisations. The film is free-standing and has that mean ε, and the sunlight is AM1.5G. The sphere is far smaller than the wavelength, and a value for a range is a mean over photon energy. The dip is the lowest clear local minimum from 390 to 750 nm, and its place is only rough.", "The lowest plasmon is taken as the first energy at which ε₁ rises through zero with an ε₂ under 2, or under 5 if that zero is sharp. The strongest peak of energy loss can lie far higher. Over 8 eV ε₁ often grazes zero, so the plasmon can be many eV wide, and another zero could have counted. Its energy hasn't been tested against measurement."], "structure": {"cell": {"a": 3.268, "c": 16.456}, "sites": [["Zr", "1a", 0, 0, 0], ["Zr", "2g", 0, 0, 0.1991], ["Zr", "2g", 0, 0, 0.3978], ["Mo", "1d", 0.5, 0.5, 0.5], ["Ru", "2h", 0.5, 0.5, 0.0985], ["Ru", "2h", 0.5, 0.5, 0.295]], "relaxed_in": "r²SCAN", "starting_structure": "a calculated one from the Alexandria database"}, "values": {"unscreened_plasma_energy_of_free_electrons_eV": 4.68, "least_unscreened_plasma_energy_over_polarisations_eV": 3.67, "polarisation_of_plasmon_and_onset": "across c", "lowest_plasmon_eV": 11.54, "interband_onset_eV": null, "reflectance_percent": {"450 nm": 50, "550 nm": 52, "633 nm": 57, "650 nm": 57}, "permittivity_at_633_nm": {"ε1": 1.7, "ε2": 25}, "dip_in_reflectance": {"wavelength_nm": 440, "reflectance_percent": 50}, "interband_ε2": {"0.5 eV": 51, "0.75 eV": 33, "1 eV": 23, "1.25 eV": 25, "1.5 eV": 30, "2 eV": 24, "3 eV": 20, "5 eV": 13}, "colour_CIELAB": {"L*": 78, "a*": 2, "b*": 2, "C*": 3}, "sunlight_absorbed_by_an_opaque_piece_percent": 42, "daylight_through_a_10_nm_film_percent": 20, "width_of_hyperbolic_range_eV": 0.0, "absorption_of_a_small_sphere_in_water_um2_per_um3": {"400 to 700 nm": 11, "700 to 1350 nm": 4.6}, "mean_interband_ε2_from_800_to_2500_nm": 31}, "ground_state": {"method": "r²SCAN", "program": "dft", "energy_above_hull_meV_per_atom": 33, "magnetic_order": "none"}, "notes_on_the_results": {"notes": ["The free electrons' plasma energy is 4.68 eV (5.1 across c and 3.7 along c). The plasmon is given for light polarised across c, where the crystal conducts best. That polarisation's ε₁ first rises through zero at 1.11 eV, but with an ε₂ of 26 that is too damped to count as a plasmon. The lowest zero that is sharp, or has little loss, is the plasmon at 11.54 eV.", "Up to 8 eV, the mean ε₂ of the transitions between bands has a local peak of 29 at 1.6 eV. For light polarised across c, the ε₂ of the transitions between bands is already over 1 at 0.3 eV, the lowest energy that is looked at, so no onset is given. A clear window, in which it stays under 1 just above the plasmon, is looked for only where the plasmon lies under 5 eV.", "The absorption of a small sphere of it in water has no strong, clear peak between 0.5 and 5 eV, but rises to 39 μm² per μm³ by 5 eV. The sphere's plasmon needs ε₁ near −3.5 and a small ε₂.", "From 3.81 eV to 3.99 eV, ε₁ is negative for one polarisation and positive for another, and that is the widest of several such stretches. But to count as hyperbolic it has to be larger in size than ε₂ in both, and no such range is 0.05 eV wide. Within that stretch it comes nearest at 3.88 eV, where ε is −0.60 + 21i across c and 0.62 + 21i along c."]}, "run_times": {"this_property": ["r²SCAN single point with independent-particle optics (10 atoms, 507 k-points, 172 bands, k·p interpolation between the k-points): 3.9 min on 4 vCPUs (Intel Xeon)."]}}